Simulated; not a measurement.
{"formula": "Cs2NbSBr5", "space_group": "I4mm", "property": "refractive index and optical absorption", "method": {"name": "r²SCAN+rVV10 by independent particles, moved to HSE06's gap, without excitons, local fields, phonons or spin–orbit coupling", "program": "dft", "known_error": "In our tests on 54 crystals with direct gaps over 1.2 eV, it missed the refractive index measured below the gap by 3% on average, while Abbe numbers were about a quarter too high, and absorption near the edge was often only half the measured."}, "notes": ["The onsets share the error of HSE06's gap. We have no test on such crystals, and in our tests on other compounds of early transition metals HSE06 was usually wider than the measured gap, mostly an edge of absorption, by 0.4 to 1.0 eV.", "The remaining notes are on the crystal's structure and ground state.", "The gap of a halide in r²SCAN+rVV10 is typically 25 to 35% too narrow, by our tests."], "caution": "Some of these results are doubtful; see the notes after them.", "structure": {"cell": {"a": 7.438, "c": 10.81}, "sites": [["Cs", "4b", 0, 0.5, 0], ["Nb", "2a", 0, 0, 0.2253], ["S", "2a", 0, 0, 0.023], ["Br", "2a", 0, 0, 0.4844], ["Br", "8c", 0.2436, 0.2436, 0.2514]], "relaxed_in": "r²SCAN+rVV10", "starting_structure": "a guess, made by putting other elements into another crystal's structure, and relaxing or resizing it with learned potentials"}, "values": {"refractive_index_at_long_wavelengths": 2.07, "electronic_permittivity": 4.28, "refractive_index_at_589_nm": 2.21, "refractive_index_at_589_nm_by_polarisation": {"across c": 2.18, "along c": 2.27}, "birefringence_at_long_wavelengths": 0.09, "birefringence_at_589_nm": 0.094, "abbe_number": null, "onset_of_direct_absorption_at_1_per_μm_eV": 2.77, "onset_above_band_gap_eV": 0.46, "onset_of_direct_absorption_at_10_per_μm_eV": 3.28, "direct_absorption_at_589_nm_per_μm": 0, "efficiency_of_an_ideal_solar_cell_0.5_μm_thick_by_direct_absorption_percent": 7.3}, "ground_state": {"method": "r²SCAN+rVV10", "program": "dft", "energy_above_hull_meV_per_atom": 0, "magnetic_order": "none"}, "notes_on_the_results": {"notes": ["Every transition is moved up by 0.77 eV, which makes the least direct gap 2.37 eV, as in HSE06. The band gap in HSE06 is 2.31 eV, and without phonons nothing is absorbed between the two.", "The transition across r²SCAN+rVV10's least direct gap, at Γ, is weak: its Kane energy 2|p|²/m is 0.02 eV, as a mean over polarisations (0.03 across c and 0.00 along c). That is summed over the 2 transitions within about 0.03 eV of the lowest. The first transition at that point whose mean Kane energy is 1 eV or more lies 1.02 eV higher.", "Direct absorption that is under 1 per μm, but can still matter in a thick piece, begins at the least direct gap of 2.37 eV.", "Some polarisation reaches 1 per μm at 2.73 eV, and at 3.11 eV all of them do, a spread of 0.38 eV. By axis, it is first reached at 2.73 eV across c and 3.11 eV along c. In between, the strongest absorption falls back to 1.6 per μm, at 2.95 eV.", "Up to 9 eV, the mean ε₂, smoothed by 0.1 eV, has peaks of 5.1 at 3.5 eV, 5.0 at 3.9 eV, 4.4 at 5.9 eV and 3.7 at 8.5 eV.", "The mean index rises by 0.1563 from 656 to 486 nm, for an Abbe number of 7.8, which doesn't count, since the crystal absorbs at or near those wavelengths.", "Sunlight (AM1.5G) offers 8.8 mA/cm² above the band gap of 2.31 eV, of which a film 500 nm thick on a mirror, with no reflection at its front, absorbs 4.0 by direct transitions. With only the radiative loss of a perfect absorber with that gap, a film's efficiency would be 7.3%.", "Spin–orbit coupling, which is left out, narrows the least direct gap by 0.11 eV, and may move the onsets by as much."]}, "run_times": {"this_property": ["HSE06 single point with band energies (9 atoms, 3×3×3 k-mesh, bands at 5 k-points): 19 s on 16 vCPUs (Intel Xeon).", "r²SCAN+rVV10 single point with independent-particle optics (9 atoms, 75 k-points, 93 bands, k·p interpolation between the k-points): 51 s on 4 vCPUs (Intel Xeon).", "r²SCAN+rVV10 single point with independent-particle optics (9 atoms, 75 k-points, 1 k-point for the optics, 24 empty bands): 41 s on 4 vCPUs (Intel Xeon).", "Together these used 11 vCPU-minutes."]}}